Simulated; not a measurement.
{"formula": "CdNiRhF6", "space_group": "P-31c", "property": "orbital make-up of the electronic states", "method": {"name": "r²SCAN+U (U = 2.4 eV on Ni), with Löwdin's projections of the states", "program": "our DFT code", "known_error": "In our tests on eleven compounds of Cr to Ni, VASP's U, which acts on other orbitals than our DFT code's, gave the d states 1 to 9 points more of the valence edge, in one made the lowest empty state another band's, and moved the d states' centre up by up to 0.4 eV and the anion's p down by up to 0.6 in the five where those were compared, while another choice of orbitals often changes a share by 10 to 60% of itself."}, "notes": ["Our DFT code projects the states on free atoms' orbitals, made orthogonal by Löwdin's method, and our own script averages over energy, so counts and shares are approximate.", "A shell's centre is the mean energy of the middle 80% of its filled states, over all its element's atoms, and its marks are the means around their 10% and 90% points. Its count includes its share of the bonds, so a formally empty shell has one too.", "What a shell has below the lowest energy that is counted, as in the 2s bands of N, O and F, is left out, so its count can be short.", "In our tests against measurement (in arXiv:1505.05245 and arXiv:2007.11150), r²SCAN put the d states of Zn and Cd 1.6 to 3.2 eV too high.", "Energies are from the valence-band top, and states are counted down to −12 eV, or −17 for Cd 4d. A shell may have gaps between its marks, so its centre is a mean and needn't be a level. Weight in a distant band can pull a mark far out, and the centre too.", "The U lowers the filled states of the shell that it acts on and raises the empty ones, so these figures depend on its size.", "The shares of the highest filled and the lowest empty state are means over any states that are degenerate with them. Those within 0.3 eV can differ, since a flatter band nearby can outweigh that state.", "The rest of the states lies in shells that aren't named, such as most elements' outer s, or in no orbital, as between the atoms. Most metals' empty p shells aren't projected on, so their neighbours' counts and shares take in part of that weight.", "The remaining notes are on the crystal's structure and ground state.", "r²SCAN+U can choose the wrong magnetic order, or give one to a crystal that really has none."], "caution": "The crystal's structure or ground state is in some doubt; see the notes after the results.", "structure": {"cell": {"a": 5.374, "c": 9.466}, "sites": [["Cd", "2b", 0, 0, 0], ["Ni", "2c", "1/3", "2/3", 0.25], ["Rh", "2d", "2/3", "1/3", 0.25], ["F", "12i", 0.0187, 0.3541, 0.1338]], "relaxed_in": "r²SCAN+U (U = 2.4 eV on Ni)", "starting_structure": "a calculated one from the Alexandria database"}, "values": {"filled_shells": {"Cd 4d": {"electrons_per_atom": 10.0, "centre_eV": -8.04, "lower_mark_eV": -8.8, "upper_mark_eV": -5.5}, "Ni 3d": {"electrons_per_atom": 8.1, "centre_eV": -4.09, "lower_mark_eV": -7.1, "upper_mark_eV": -2.8}, "Rh 4d": {"electrons_per_atom": 7.5, "centre_eV": -1.38, "lower_mark_eV": -6.2, "upper_mark_eV": -0.4}, "F 2p": {"electrons_per_atom": 5.7, "centre_eV": -5.57, "lower_mark_eV": -7.5, "upper_mark_eV": -3.7}}, "shares_within_0.3_eV_of_the_valence_band_top_percent": {"Rh 4d": 72, "F 2p": 23, "the rest": 4}, "shares_within_0.3_eV_of_the_conduction_band_bottom_percent": {"Rh 4d": 70, "F 2p": 21, "Ni 3d": 1, "the rest": 8}, "shares_of_the_highest_filled_state_percent": {"Rh 4d": 70, "F 2p": 27, "Cd 4d": 1, "the rest": 2}, "shares_of_the_lowest_empty_state_percent": {"Rh 4d": 67, "F 2p": 18, "Ni 3d": 2, "the rest": 13}, "other_spins_edge_below_the_valence_band_top_eV": 0.56, "other_spins_edge_above_the_conduction_band_bottom_eV": 0.6, "top_and_bottom_have_opposite_spins": false}, "ground_state": {"method": "r²SCAN+U", "program": "our DFT code", "energy_above_hull_meV_per_atom": 132, "magnetic_order": "ferrimagnetic", "kind_of_order_is_decided_in_this_method": false}, "notes_on_the_results": {"notes": ["The remaining notes are on the crystal's structure and ground state.", "The magnetic order is undecided, since the lowest states are too close to rank with confidence.", "The gap depends on the order: in r²SCAN+U and on the same k-points, another state, with opposed spins and no net moment, has a gap that is 0.12 eV wider.", "A distortion to a lower symmetry strains the crystal by up to 2.6% and shifts atoms by up to 0.07 Å, which is averaged out in the structure that is given.", "The crystal has moments on Rh, which has no U, and in our tests on such compounds the gap in r²SCAN+U was typically a third of HSE06's.", "The ground state leaves out spin–orbit coupling, which is strong on Rh, and can change or remove the moments, and with them the order and any gap."]}, "run_times": {"this_property": ["Our DFT code, r²SCAN+U single point with density of states (36 atoms, 54 k-points, 396-point k-mesh for the density of states, spin-polarised): 3.3 min on 16 vCPUs (AMD EPYC)."]}}